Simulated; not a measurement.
{"formula": "Rh3Ga", "space_group": "I4/mmm", "property": "relaxed structure and formation energy", "method": {"name": "r²SCAN", "program": "dft", "known_error": "On alloys and other crystals with few anions or none in our tests, it missed measured formation enthalpies by 0.05 eV per atom and volumes by 1.5% on average. Its competing phases and elements may have used any of our builds. Put on one zero, their energies agreed within 0.13 meV per atom in nine of ten, but about one magnetic run in fifty ended in another state."}, "notes": ["A learned potential took the relaxation's first steps, and DFT finished it. No distortion of lower symmetry was looked for, except any that an order of spins or orbitals brings, so the crystal may be unstable against one.", "The hull is built from a list of measured and predicted phases of these elements, in the same method. Most of those were relaxed by a learned potential and then loosely by DFT, which in a few left the potential's cell as it was.", "In our tests the cohesive energies of 22 transition metals missed by 0.4 eV per atom on average, and a compound carries its elements' errors in proportion.", "The states at the Fermi level are averaged over about 0.1 eV.", "A label such as Rh1 counts that element's sites, in the structure's order.", "The formation energy is relative to fcc Rh and α-Ga.", "Our list of phases has no other structure of this formula, so none was compared.", "The relaxed crystal is itself among the listed phases, one from the Materials Project."], "values": {"formation_energy_eV_per_atom": -0.351, "energy_above_hull_meV_per_atom": 14, "cohesive_energy_eV_per_atom": 5.14, "band_gap_eV": 0.0, "states_at_fermi_level_per_eV_per_atom": 0.58, "unenhanced_sommerfeld_coefficient_mJ_per_K2_per_mol_of_atoms": 1.37, "density_g_per_cm3": 11.43, "volume_Å3_per_atom": 13.74, "magnetic_order": "none", "dimensions_of_bonding": 3, "is_polar": false, "nearest_neighbours_Å": {"Rh–Ga": 2.67, "Rh–Rh": 2.67}, "neighbours": {"Rh1": "8 Rh at 2.67 Å and 4 Ga at 2.72 Å [cuboctahedron]", "Rh2": "8 Rh (4 at 2.67 and 4 at 2.72 Å) and 4 Ga at 2.67 Å [cuboctahedron]", "Ga": "12 Rh (8 at 2.67 and 4 at 2.72 Å) [cuboctahedron]"}, "shortest_distances_of_other_pairs_Å": {"Ga–Ga": 3.85}, "lowest_mixture_of_other_formulas": [{"formula": "Rh2Ga", "space_group": "Pnma", "share_of_atoms": 0.75, "formation_energy_eV_per_atom": -0.487, "structure_is_from": "Alexandria"}, {"formula": "Rh", "share_of_atoms": 0.25}], "energy_above_that_mixture_meV_per_atom": 14}, "structure": {"cell": {"a": 3.85, "c": 7.417}, "sites": [["Rh", "2a", 0, 0, 0], ["Rh", "4d", 0, 0.5, 0.25], ["Ga", "2b", 0, 0, 0.5]], "relaxed_in": "r²SCAN", "before_relaxation": {"source": "a calculated one from the Materials Project", "space_group": "I4/mmm", "cell": {"a": 3.854, "c": 7.431}, "sites": [["Rh", "2a", 0, 0, 0], ["Rh", "4d", 0, 0.5, 0.25], ["Ga", "2b", 0, 0, 0.5]]}}, "notes_on_the_results": {"notes": ["No lower state came from starting with parallel or opposed spins."]}, "run_times": {"relaxation_and_ground_state": ["The learned potential PET-MAD, first guess at the structure, which DFT may not use (4 atoms): 17 s on 4 vCPUs (AMD EPYC).", "r²SCAN single point, 10 runs: from 3 s (4 atoms, 600 k-points, light settings) to 38 s (8 atoms, 300 k-points, spin-polarised, light settings) on 4 vCPUs, summing to 1.8 min.", "r²SCAN relaxation, 2 runs (4 atoms): 8 s (800 k-points, 5 steps) and 19 s (3,888 k-points, 4 steps) on 4 vCPUs.", "r²SCAN single point with band energies (4 atoms, 800 k-points, bands at 301 k-points): 11 s on 4 vCPUs (Intel Xeon 6975P-C).", "Together these used 11 vCPU-minutes."]}}